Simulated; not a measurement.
{"formula": "FrCoAmSe3", "space_group": "Cmcm", "property": "Bader charges", "method": {"name": "r²SCAN+rVV10, with Bader's analysis of the density", "program": "our DFT code", "known_error": "In our tests on over 100 crystals, our DFT code's and VASP's mean charges of an element differed by 0.01 e in the median, and by about 0.3 e at most, in perchlorates, where our DFT code's match a calculation with all the electrons."}, "notes": ["A Bader charge is not an oxidation state: in a salt it's usually smaller, and in an alloy it also counts how the atoms share the space.", "Our own script averages the atoms' charges, and gives any maximum of the density on a bond between two like atoms of a non-metal or metalloid to those atoms.", "Electrons between the atoms, as in an electride, count as an atom's unless the density has a maximum there.", "The values leave out spin–orbit coupling.", "The remaining notes are on the crystal's structure and ground state.", "Nearly all the compounds of Am and Fr from which the hull is built are copies of like elements' compounds, so a missing competing phase is likelier than usual.", "A partly filled 5f shell has several states in r²SCAN, and a calculation can end in one that is up to 0.1 eV per atom above the lowest, with another gap and another ranking of the magnetic orders. In our tests, r²SCAN's volumes for metals with moments on americium ran from 4 to 15% too large. In our tests against measurement, r²SCAN bound trivalent americium too weakly, by about 0.8 eV for each Am atom, and tetravalent by 0.4. So it can make americium divalent where it really isn't.", "The ground state's moments on americium are the spins alone, without the orbital moments that spin–orbit coupling brings. In trivalent americium, the usual kind, the orbital moment cancels the spin, so americium may really have no moment.", "DFT can miss strong correlation in the 5f bands of americium, so the real states at the Fermi level may be quite different.", "Without a U, r²SCAN+rVV10 can turn an insulating sulfide or selenide with moments into a metal, as r²SCAN did GaV₄S₈ in our tests, though most such metals had no gap in HSE06 either.", "r²SCAN+rVV10 can give a metal moments that are too large, or that the real one lacks, and can choose the wrong order."], "caution": "The crystal's structure or ground state is in some doubt; see the notes after the results.", "values": {"mean_charges_e": {"Fr": 0.81, "Co": 0.7, "Am": 1.61, "Se": -1.04}, "mean_basin_volumes_Å3": {"Fr": 42.1, "Co": 14.3, "Am": 20.4, "Se": 35.6}}, "structure": {"cell": {"a": 4.16, "b": 16.053, "c": 10.995}, "sites": [["Fr", "4c", 0, 0.262, 0.25], ["Co", "4c", 0, 0.5351, 0.25], ["Am", "4a", 0, 0, 0], ["Se", "4c", 0, 0.9479, 0.25], ["Se", "8f", 0, 0.3844, 0.5654]], "relaxed_in": "r²SCAN+rVV10", "starting_structure": "a guess, made by putting other elements into another crystal's structure, with its cell estimated from like compounds, by learned potentials and a fit to DFT's volumes"}, "ground_state": {"method": "r²SCAN+rVV10", "program": "our DFT code", "energy_above_hull_meV_per_atom": 0, "magnetic_order": "antiferromagnetic", "kind_of_order_is_decided_in_this_method": false}, "notes_on_the_results": {"notes": ["The remaining notes are on the crystal's structure and ground state.", "The magnetic order is undecided, since the lowest states are too close to rank with confidence.", "Spin–orbit coupling takes the ground state's density of states at the Fermi level from 0.42 to 0.52 per eV per atom."]}, "run_times": {"this_property": ["Our DFT code, r²SCAN+rVV10 single point with Bader charges (24 atoms, 144 k-points, spin-polarised): 91 s on 16 vCPUs (AMD EPYC)."]}}